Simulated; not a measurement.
{"formula": "MnGeOTe", "space_group": "P2_1/m", "property": "relaxed structure and formation energy", "method": {"name": "r²SCAN", "program": "dft", "known_error": "On compounds other than oxides and halides in our tests, it missed measured formation enthalpies by 0.06 eV per atom and volumes by 1.6% on average. Its competing phases and elements may have used one too. Put on one zero, their energies agreed within 0.13 meV per atom in nine of ten, but about one magnetic run in fifty ended in another state."}, "notes": ["The values with spin–orbit coupling rest on a further run, with no atom moved and the spins started along c. All the others leave it out.", "The hull is built from a list of measured and predicted phases of these elements, in the same method. Most of those were relaxed by a learned potential and then loosely by DFT, which in a few left the potential's cell as it was.", "In our tests the cohesive energies of 22 transition metals missed by 0.4 eV per atom on average, and a compound carries its elements' errors in proportion.", "Its gap is called direct or indirect in the zone of the magnetic cell, which is twice as large as the crystal's primitive cell and folds its bands.", "r²SCAN can choose the wrong magnetic order, or give one to a crystal that really has none."], "caution": "Some of these results are doubtful; see the notes after them.", "values": {"formation_energy_eV_per_atom": -0.756, "energy_above_hull_meV_per_atom": 256, "cohesive_energy_eV_per_atom": 3.81, "band_gap_eV": 0.86, "gap_is_direct": false, "least_direct_gap_eV": 1.16, "density_g_per_cm3": 5.88, "volume_Å3_per_atom": 19.15, "magnetic_order": "antiferromagnetic", "kind_of_order_is_decided_in_this_method": true, "net_moment_μB_per_formula_unit": 0.0, "formation_energy_with_spin_orbit_eV_per_atom": -0.75, "band_gap_with_spin_orbit_eV": 0.84, "dimensions_of_bonding": 3, "is_polar": false, "nearest_neighbours_Å": {"Ge–O": 1.88, "Mn–Ge": 2.78, "Mn–Te": 2.8}, "neighbours": {"Mn": "1 Ge at 2.78 Å and 5 Te (3 at 2.80 and 2 at 2.86 Å)", "Ge": "4 O (1 at 1.88, 2 at 2.11 and 1 at 2.68 Å) and 1 Mn at 2.78 Å [GeO₄, all to one side, with angles of 78, 80, 127 and 130°]", "O": "4 Ge (1 at 1.88, 2 at 2.11 and 1 at 2.68 Å)", "Te": "5 Mn (3 at 2.80 and 2 at 2.86 Å)"}, "shortest_distances_of_other_pairs_Å": {"Ge–Ge": 3.05, "Mn–Mn": 3.53}, "lowest_mixture_of_other_formulas": [{"formula": "Mn3O4", "space_group": "I4_1/amd", "share_of_atoms": 0.438, "formation_energy_eV_per_atom": -2.083}, {"formula": "GeTe", "space_group": "R-3m", "share_of_atoms": 0.375, "formation_energy_eV_per_atom": -0.066, "structure_is_from": "Alexandria"}, {"formula": "MnTe", "space_group": "P4/nmm", "share_of_atoms": 0.125, "formation_energy_eV_per_atom": -0.607, "structure_is_from": "our own calculations"}, {"formula": "Ge", "share_of_atoms": 0.062}], "energy_above_that_mixture_meV_per_atom": 256}, "structure": {"cell": {"a": 4.084, "b": 3.831, "c": 9.794, "beta": 90.52}, "sites": [["Mn", "2e", 0.2202, 0.25, 0.1213], ["Ge", "2e", 0.1775, 0.25, 0.4048], ["O", "2e", 0.7887, 0.25, 0.5057], ["Te", "2e", 0.2698, 0.25, 0.8368]], "relaxed_in": "r²SCAN", "before_relaxation": {"source": "a calculated one from the Open Quantum Materials Database", "space_group": "P4/nmm", "origin_choice": 2, "cell": {"a": 3.93, "c": 9.923}, "sites": [["Mn", "2c", 0.25, 0.25, 0.3817], ["Ge", "2c", 0.25, 0.25, 0.0896], ["O", "2a", 0.75, 0.25, 0], ["Te", "2c", 0.25, 0.25, 0.6719]]}}, "notes_on_the_results": {"notes": ["DFT reaches this structure both by itself and after a learned potential has taken the relaxation's first steps. No distortion of lower symmetry was looked for, except any that an order of spins or orbitals brings, so the crystal may be unstable against one.", "The crystal's relaxation began in space group P4/nmm with 8 atoms in the primitive cell, and didn't keep that symmetry.", "Through its 5 Te, Mn shares edges with 8 Mn, and corners with 4 Mn (Mn–Te–Mn 163°). Through its 4 O, Ge shares edges with 4 Ge, and corners with 4 Ge (Ge–O–Ge 127 to 130°).", "The formation energy is relative to antiferromagnetic δ-Mn (lower in r²SCAN than its usual form), diamond Ge, O₂ molecules and trigonal Te.", "Another structure of this formula, one from OQMD in space group Pbca, lies 110 meV per atom below the crystal. That structure has a formation energy of −0.866 eV per atom and 21.2 Å³ per atom, and is listed with 32 atoms in its primitive cell. On its own mesh of k-points, that structure's gap is 1.0 eV in r²SCAN (a full calculation may find another magnetic order, and a gap that differs by about 1 eV).", "The MnTe in the mixture lies 49 meV per atom below its usual form, which is in space group P6_3/mmc (COD 1537607).", "Without a U, the gap in r²SCAN of a compound with moments on an open d shell can be several times too narrow."]}, "run_times": {"relaxation_and_ground_state": ["The learned potential PET-OMat, first guess at the structure, which DFT may not use (8 atoms): 10 s on 4 vCPUs (AMD EPYC).", "r²SCAN single point, 9 runs (spin-polarised): from 8 s (8 atoms, 72 k-points) to 32 s (8 atoms, 588 k-points) on 4 vCPUs (AMD EPYC), summing to 2.6 min.", "r²SCAN single point, 7 runs (16 atoms, spin-polarised): from 10 s (144 k-points, light settings) to 30 s (280 k-points) on 16 vCPUs (AMD EPYC), summing to 2.1 min.", "r²SCAN relaxation, 4 runs (spin-polarised): from 14 s (8 atoms, 256 k-points, 7 steps) to 71 s (16 atoms, 280 k-points, 6 steps) on 16 vCPUs (AMD EPYC), summing to 2.8 min.", "r²SCAN relaxation (8 atoms, 100 k-points, spin-polarised, 5 steps): 19 s on 4 vCPUs (AMD EPYC).", "r²SCAN single point with band energies, 4 runs (16 atoms, spin-polarised): from 20 s (120 k-points, bands at 10 k-points) to 32 s (120 k-points, bands at 139 k-points) on 16 vCPUs (AMD EPYC), summing to 96 s.", "r²SCAN+SOC single point with band energies (16 atoms, 48 k-points, bands at 14 k-points): 2.3 min on 16 vCPUs (AMD EPYC).", "Together these used 2.5 vCPU-hours."]}}